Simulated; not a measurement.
{"formula": "Pb2ZrTiO6", "space_group": "Cm", "property": "Seebeck coefficient against doping and temperature", "of": {"carriers": "holes"}, "method": {"name": "Boltzmann equation at a constant relaxation time, on r²SCAN's bands with spin–orbit coupling", "program": "The DFT code and BoltzTraP2 26.3.1", "known_error": "In our only tests with gaps over 1 eV in r²SCAN, on three oxides and TiCoSb, whose gaps reach 2.2 eV, it fell short of all 14 measured coefficients, typically by a third."}, "notes": ["BoltzTraP2 interpolated the bands from 283 k-points that symmetry leaves distinct, and misses further points near the edges by about 1 meV.", "Each mass is that of one parabolic band with as many holes and the same conductivity or Seebeck coefficient.", "The values without an axis are for grains of all orientations side by side. In so low a symmetry the axes are the conductivity's principal ones, which are found anew at each doping and temperature.", "While one sign of carrier conducts, the coefficient depends on how the relaxation time changes with energy, and not on its length. The second set of values has scattering in proportion to the density of states, which in doped crystals missed measurements by more, nearly always falling short, and sometimes had the wrong sign.", "Doping only moves the Fermi level in the static crystal's bands, which is crude at 10²¹ per cm³. Phonon drag and polarons are left out, and whether the crystal can be so doped or so heated isn't calculated.", "The remaining notes are on the crystal's structure and ground state.", "In a wide-gap oxide of Ti, V, Nb, Ta, Mo or W, the gap in r²SCAN is typically 0 to 15% below the measured edge of absorption, by our tests.", "With spin–orbit coupling a gap in r²SCAN is usually too narrow, so it needn't be nearer the real one than the gap without."], "caution": "Some of these results are doubtful; see the notes after them.", "structure": {"cell": {"a": 5.962, "b": 5.804, "c": 7.983, "beta": 90.44}, "sites": [["Pb", "2a", 0, 0, 0], ["Pb", "2a", 0.001, 0, 0.5207], ["Zr", "2a", 0.4454, 0, 0.2727], ["Ti", "2a", 0.4693, 0, 0.7731], ["O", "2a", 0.3984, 0, 0.0136], ["O", "2a", 0.4001, 0, 0.5399], ["O", "4b", 0.1559, 0.2506, 0.7797], ["O", "4b", 0.1641, 0.2363, 0.2844]], "relaxed_in": "r²SCAN", "starting_structure": "a calculated one from the Alexandria database"}, "values": {"net_doping_per_cm3": [1e+18, 1e+19, 1e+20, 1e+21], "seebeck_coefficient_microvolt_per_K": {"300 K": [450, 256, 97, 61], "600 K": [567, 371, 200, 108], "900 K": [663, 466, 282, 145]}, "seebeck_coefficient_with_scattering_by_density_of_states_microvolt_per_K": {"300 K": [403, 210, 53, 15], "600 K": [484, 288, 104, 8], "900 K": [547, 349, 160, 24]}, "seebeck_coefficient_by_axis_microvolt_per_K": {"best conducting": {"300 K": [450, 254, 91, 51], "600 K": [550, 353, 177, 92], "900 K": [635, 438, 254, 128]}, "second": {"300 K": [449, 255, 102, 74], "600 K": [574, 378, 208, 128], "900 K": [705, 508, 322, 163]}, "third": {"300 K": [454, 260, 108, 57], "600 K": [600, 405, 240, 106], "900 K": [670, 473, 288, 145]}}, "conductivity_over_relaxation_time_1e18_per_ohm_m_s": {"300 K": [0.042, 0.42, 4.0, 31], "600 K": [0.039, 0.38, 3.6, 29], "900 K": [0.033, 0.33, 3.1, 25]}, "conductivity_over_relaxation_time_by_axis_1e18_per_ohm_m_s": {"best conducting": {"300 K": [0.069, 0.7, 6.5, 34], "600 K": [0.061, 0.6, 5.5, 32], "900 K": [0.046, 0.46, 4.2, 28]}, "second": {"300 K": [0.031, 0.31, 3.0, 32], "600 K": [0.029, 0.29, 2.8, 30], "900 K": [0.026, 0.26, 2.6, 26]}, "third": {"300 K": [0.024, 0.24, 2.4, 26], "600 K": [0.025, 0.26, 2.6, 24], "900 K": [0.026, 0.26, 2.5, 21]}}, "fermi_level_below_the_valence_band_top_eV": {"300 K": [-0.07, -0.01, 0.1, 0.3], "600 K": [-0.2, -0.08, 0.06, 0.28], "900 K": [-0.37, -0.19, 0.0, 0.24]}, "conductivity_mass_in_electron_masses": {"300 K": [0.68, 0.68, 0.71, 0.92], "600 K": [0.73, 0.74, 0.77, 0.99], "900 K": [0.86, 0.87, 0.9, 1.1]}, "seebeck_mass_in_electron_masses": {"300 K": [0.72, 0.71, 0.75, 2.1], "600 K": [0.88, 0.89, 1.0, 2.0], "900 K": [1.2, 1.3, 1.4, 1.9]}, "highest_power_factor_over_relaxation_time_1e10_W_per_m_K2_s": {"300 K": 11, "600 K": 34, "900 K": 53}, "doping_at_that_power_factor_per_cm3": {"300 K": 1e+21, "600 K": 1e+21, "900 K": 1e+21}, "seebeck_coefficient_at_that_power_factor_microvolt_per_K": {"300 K": 62, "600 K": 108, "900 K": 145}, "with_a_coefficient_of_at_least_100_microvolt_per_K": {"highest_power_factor_over_relaxation_time_1e10_W_per_m_K2_s": {"300 K": 3.8}, "doping_at_that_power_factor_per_cm3": {"300 K": 6e+19}, "seebeck_coefficient_at_that_power_factor_microvolt_per_K": {"300 K": 125}}, "gap_of_these_bands_eV": 3.0}, "ground_state": {"method": "r²SCAN", "program": "dft", "energy_above_hull_meV_per_atom": 29, "magnetic_order": "none"}, "notes_on_the_results": {"notes": ["The bands have a gap of 3.00 eV, against a gap of 3.21 eV without spin–orbit coupling.", "Within 0.3 eV of their top, the valence bands have maxima at Γ (one valley) and at the zone-boundary point k = (0.5, 0.5, 0) (2 valleys, 0.21 eV lower). Here k is in the reciprocal axes of the conventional cell. Valleys with a barrier of under 15 meV between them count as one.", "The highest power factor is sought among the dopings of 10¹⁷ to 10²¹ per cm³ that give the coefficient the carriers' own sign, and leave the Fermi level within 0.5 eV of the gap. At 600 and 900 K it is still rising at one of those limits. At 300 K its coefficient is under 100 μV/K in size, so the carriers' own conduction of heat would leave a poor thermoelectric.", "The remaining notes are on the crystal's structure and ground state.", "Another structure of this formula, one from the Materials Project in space group P4mm, lies 8 meV per atom below the crystal."]}, "run_times": {"this_property": ["r²SCAN+SOC single point with band energies, 3 runs (10 atoms, 64 k-points): from 18 s (bands at 86 k-points) to 26 s (bands at 139 k-points) on 16 vCPUs (AMD EPYC), summing to 63 s.", "BoltzTraP2, band interpolation and Boltzmann transport (10 atoms, 18 bands, 283 irreducible k-points): 13 s on 4 vCPUs (AMD EPYC).", "BoltzTraP2, band interpolation and search for valleys (10 atoms, 18 bands, 283 irreducible k-points): 6 s on 4 vCPUs (AMD EPYC).", "Together these used 18 vCPU-minutes."]}}